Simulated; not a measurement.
{"formula": "HfO2", "space_group": "Fm-3m", "property": "electronic permittivity and Born charges", "method": {"name": "HSE06 perturbation theory, with the ions held, on the structure from r²SCAN", "program": "dft", "known_error": "In our tests of HSE06 on 19 crystals without moments, the electronic permittivity was typically 2% from the measured one, and at worst 35% too low."}, "notes": ["The indices and the reflectance, at normal incidence, hold well below the gap and above the vibrations, and the polarisability is by Clausius and Mossotti's relation.", "The structure's stability wasn't tested in HSE06.", "The values leave out spin–orbit coupling.", "The remaining notes are on the crystal's structure and ground state.", "The gap in r²SCAN is typically 20 to 30% too narrow, by our tests."], "values": {"electronic_permittivity": 4.58, "refractive_index": 2.14, "principal_refractive_indices": [2.141, 2.141, 2.141], "birefringence": 0.0, "reflectance_below_the_gap": 0.132, "electronic_polarisability_Å3_per_formula_unit": 4.2, "electronic_permittivity_tensor": [[4.58, 0, 0], [0, 4.58, 0], [0, 0, 4.58]], "born_charges_e": [{"site": "Hf", "mean": 5.39}, {"site": "O", "mean": -2.69}]}, "measured": ["Measured on HfO2 (phase not stated): electronic permittivity 4 (refractive index squared).", "Measured on HfO2 (phase not stated): electronic permittivity 4 (from refractive index squared).", "Measured on HfO2 (phase not stated): refractive index 1.95 (infrared)."], "structure": {"cell": {"a": 5.058}, "sites": [["Hf", "4a", 0, 0, 0], ["O", "8c", 0.25, 0.25, 0.25]], "relaxed_in": "r²SCAN", "starting_structure": "a calculated one from the Materials Project"}, "ground_state": {"method": "r²SCAN", "program": "dft", "energy_above_hull_meV_per_atom": 81, "magnetic_order": "none"}, "notes_on_the_results": {"notes": ["The remaining notes are on the crystal's structure and ground state.", "The crystal lies 81 meV per atom above another structure of this formula, a measured one (COD 1528988) in space group P2_1/c."]}, "run_times": {"this_property": ["HSE06 single point (3 atoms, 4×4×4 k-mesh): 4 s on 16 vCPUs (AMD EPYC).", "HSE06 DFPT permittivity and Born charges with their ground state (3 atoms, 4×4×4 k-mesh, 4×4×4 k-mesh for the field's response in a reduced basis, 4×4×4 k-mesh for the exact exchange in that response): 41 s on 16 vCPUs (AMD EPYC).", "Together these used 12 vCPU-minutes."]}}